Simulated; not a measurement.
{"material": "ZrVSi on Ge(110)", "family": "metallic compounds on silicon and germanium", "design": {"semiconductor": "Ge", "face": "(110)", "contact": "ZrVSi"}, "name": "ZrVSi on Ge(110)", "semiconductor": "Ge", "semiconductor_face": "(110)", "contact": "ZrVSi", "contact_structure": "relaxed from COD 9008332", "contact_space_group": "P4/nmm", "spin": "none, so any magnetic order is left out", "terminating_element": null, "segregated_element": null, "method": "Periodic cells of alternating semiconductor and contact, each with two interfaces and its own orientation of the contact, which takes the strain. The learned potential PET-MAD chose each cell's endings and arrangement. Our DFT code then relaxed all but the semiconductor's middle in r²SCAN (PAW, 480 eV). A barrier joins r²SCAN's Fermi level to the bulk's HSE06 band edges through the electrostatic potential in that middle, with spin–orbit coupling in the valence edge. It and the interface energy are means of the cell's two interfaces. The interface energy is against the bulk semiconductor and the strained contact, whose strain energy is the learned potential's, at the chemical potentials given, and against the pure element for any added atoms. A relaxation has settled once its forces are under 0.12 eV/Å and the next step promises under 0.03 eV, or once they are under 0.35 eV/Å and two steps have gained under 0.03 eV.", "check_against_measurements": {"summary": "This method failed its comparison with measurements on such contacts. Against published barriers of 12 compound contacts on Si and Ge, half of them sputtered nitrides and most with one reading, it was 0.30 eV off (root mean square). The difference between two contacts was 0.36 eV off, which is worse than the 0.26 eV of predicting none, and had the right sign in only 7 of 18 pairs that differ by 0.2 eV or more. Three of the nitrides, including the worst miss, had an amorphous layer at the interface, which the calculation lacks, but it fails without them too. SiGe and interface energies are unchecked. So these values are this method's, and aren't known to be a real contact's.", "properties": {}}, "known_limit": "In the comparison with measurements, six of the seven contacts on Ge whose electron barriers were calculated under 0.35 eV measure 0.49 to 0.60 eV. So a low calculated electron barrier on Ge, or a high one for holes, is probably not a real contact's.", "notes": ["every interface is clean and at 0 K; the search lets the outer 3 to 4 Å of each crystal mix, which for a reactive metal can take up most or all of the contact, as that may be only 11 Å thick", "the search is short and can miss the lowest arrangement, and the barriers have no image lowering or band bending", "the k-mesh is shifted to leave out the zone's centre, so states at a band's very edge aren't sampled; a negative barrier means that the Fermi level lies in the band, and its size is rough", "VASP supplied the band edges' small steps from the k-mesh to the true extrema, and the spin–orbit shift"], "caution": "Some of these results are doubtful; see the notes after them.", "electron_barrier_eV": 0.49, "hole_barrier_eV": 0.16, "hse06_band_gap_eV": 0.65, "interface_energy_J_per_m2": 0.79, "values_are": "means over the cells", "cells_without_a_result": 0, "barrier_standard_error_eV": 0.14, "barrier_standard_error_is": "from the 0.14 eV by which such a contact's cells usually scatter", "chemical_potentials_against_the_elements_eV": {"Ge": 0.0, "Zr": -0.81, "V": -0.81, "Si": -0.81}, "cells": [{"contact_face": "(101)", "contact_strains_percent": [2.9, -1.1], "area_angstrom2": 91.1, "formula": "Ge109Si24V24Zr34", "electron_barrier_eV": 0.49, "hole_barrier_eV": 0.16, "interface_energy_J_per_m2": 0.79, "depth_of_the_deepest_atom_whose_bonding_differs_from_the_bulks_angstrom": 4.1, "k_mesh": [4, 2, 1], "largest_force_eV_per_angstrom": 0.09, "relaxation_settled": true, "thickest_mixed_layer_angstrom": 2.6, "contact_atoms": 82, "contact_atoms_over_3.6_angstrom_from_the_semiconductors": 51, "structure_from_the_learned_potential": {"lattice_angstrom": [[8.027, 0.0, 0.0], [0.0, 11.351, 0.0], [3.615, 2.926, 41.757]], "species": ["Zr", "Zr", "Zr", "V", "V", "V", "Si", "Si", "Si", "Si", "Si", "Si", "V", "V", "V", "Zr", "Zr", "Zr", "Zr", "Zr", "Zr", "Ge", "Ge", "Ge", "Ge", "Ge", "Ge", "Ge", "Ge", "Ge", "Zr", "Ge", "Zr", "Ge", "Ge", "Ge", "Ge", "Ge", "Ge", "Ge", "Ge", "Ge", "Ge", "Ge", "Ge", "Ge", "Ge", "Ge", "Ge", "Ge", "Ge", "Ge", "Ge", "Ge", "Ge", "Ge", "Ge", "Ge", "Ge", "Ge", "Ge", "Ge", "Ge", "Ge", "Ge", "Ge", "Ge", "Ge", "Ge", "Ge", "Ge", "Ge", "Ge", "Ge", "Ge", "Ge", "Ge", "Ge", "Ge", "Ge", "Ge", "Ge", "Ge", "Ge", "Ge", "Ge", "Ge", "Ge", "Ge", "Ge", "Ge", "Ge", "Ge", "Ge", "Ge", "Ge", "Ge", "Ge", "Ge", "Ge", "Ge", "Ge", "Ge", "Ge", "Ge", "Ge", "Ge", "Ge", "Ge", "Ge", "Ge", "Ge", "Ge", "Ge", "Ge", "Ge", "Ge", "Ge", "Ge", "Zr", "Ge", "Ge", "Ge", "Ge", "Ge", "Ge", "Zr", "Ge", "Ge", "Ge", "Ge", "Ge", "Ge", "Ge", "Zr", "Zr", "Zr", "Zr", "Zr", "Zr", "V", "V", "V", "Si", "Si", "Si", "Si", "Si", "Si", "V", "V", "V", "Zr", "Zr", "Zr", "Zr", "Zr", "Zr", "V", "V", "V", "Si", "Si", "Si", "Si", "Si", "Si", "V", "V", "V", "Zr", "Zr", "Zr", "Zr", "Zr", "Zr", "V", "V", "V", "Si", "Si", "Si", "Si", "Si", "Si", "V", "V", "V", "Zr", "Zr", "Zr"], "cartesian_positions_angstrom": [[4.82, 5.209, -18.658], [4.821, 1.428, -18.631], [4.814, 8.984, -18.63], [1.754, 1.432, -18.233], [1.734, 5.215, -18.239], [1.748, 8.97, -18.225], [7.348, 1.425, -17.447], [7.352, 5.209, -17.436], [7.342, 8.966, -17.424], [3.281, 7.067, -17.388], [3.298, 3.33, -17.383], [3.297, 10.914, -17.376], [0.888, 3.351, -16.645], [0.882, 10.862, -16.649], [0.869, 7.062, -16.496], [5.821, 3.342, -16.103], [5.826, 7.027, -16.106], [5.858, 10.895, -16.072], [3.113, 8.984, -15.494], [3.023, 5.17, -15.432], [3.076, 1.534, -15.362], [0.073, 1.503, -15.063], [7.999, 8.929, -15.0], [8.003, 5.066, -14.846], [5.539, 8.799, -14.098], [5.441, 5.222, -14.06], [1.683, 10.968, -14.078], [1.729, 7.045, -13.984], [5.752, 1.598, -13.953], [4.256, 10.998, -13.626], [7.402, 10.678, -12.878], [2.137, 2.602, -12.562], [4.0, 7.052, -12.581], [0.151, 4.17, -12.346], [4.041, 4.182, -12.15], [1.519, 8.758, -12.081], [6.119, 2.832, -11.868], [6.088, 8.716, -11.625], [3.834, 9.84, -11.541], [0.046, 11.283, -10.216], [1.959, 1.521, -10.201], [0.082, 5.516, -10.194], [1.929, 7.133, -10.119], [3.964, 5.64, -10.063], [6.089, 6.924, -9.983], [6.079, 1.35, -9.931], [3.937, 0.139, -9.795], [0.026, 9.974, -8.103], [1.978, 2.817, -8.084], [1.986, 8.488, -8.041], [6.052, 8.505, -8.041], [0.016, 4.272, -8.053], [3.99, 4.232, -8.025], [6.041, 2.854, -8.013], [3.999, 9.896, -7.965], [6.02, 7.095, -6.02], [6.02, 1.419, -6.02], [2.007, 7.095, -6.02], [2.007, 1.419, -6.02], [0.0, 0.0, -6.02], [0.0, 5.676, -6.02], [4.013, 0.0, -6.02], [4.013, 5.676, -6.02], [0.0, 9.932, -4.013], [0.0, 4.257, -4.013], [4.013, 9.932, -4.013], [4.013, 4.257, -4.013], [2.007, 2.838, -4.013], [2.007, 8.514, -4.013], [6.02, 2.838, -4.013], [6.02, 8.514, -4.013], [2.007, 1.419, -2.007], [2.007, 7.095, -2.007], [6.02, 1.419, -2.007], [6.02, 7.095, -2.007], [4.013, 5.676, -2.007], [4.013, 0.0, -2.007], [0.0, 5.676, -2.007], [0.0, 0.0, -2.007], [4.013, 4.257, 0.0], [4.013, 9.932, 0.0], [0.0, 4.257, 0.0], [0.0, 9.932, 0.0], [6.02, 8.514, 0.0], [6.02, 2.838, 0.0], [2.007, 8.514, 0.0], [2.007, 2.838, 0.0], [6.02, 7.095, 2.007], [6.02, 1.419, 2.007], [2.007, 7.095, 2.007], [2.007, 1.419, 2.007], [0.0, 0.0, 2.007], [0.0, 5.676, 2.007], [4.013, 0.0, 2.007], [4.013, 5.676, 2.007], [0.0, 9.932, 4.013], [0.0, 4.257, 4.013], [4.013, 9.932, 4.013], [4.013, 4.257, 4.013], [2.007, 2.838, 4.013], [2.007, 8.514, 4.013], [6.02, 2.838, 4.013], [6.02, 8.514, 4.013], [2.007, 1.419, 6.02], [2.007, 7.095, 6.02], [6.02, 1.419, 6.02], [6.02, 7.095, 6.02], [4.013, 5.676, 6.02], [4.013, 0.0, 6.02], [0.0, 5.676, 6.02], [0.0, 0.0, 6.02], [4.01, 9.961, 7.972], [4.085, 4.21, 8.025], [2.012, 2.854, 8.028], [1.9, 8.348, 8.133], [8.012, 9.937, 8.068], [-0.006, 4.321, 8.098], [6.032, 8.436, 8.143], [6.078, 2.764, 8.118], [3.954, 8.068, 10.092], [0.501, 6.403, 9.621], [4.163, 11.525, 9.912], [1.955, 1.437, 10.103], [0.022, 11.192, 10.224], [4.592, 5.208, 10.275], [6.224, 1.629, 10.375], [2.017, 4.299, 10.658], [6.311, 7.047, 10.894], [7.023, 4.325, 10.963], [1.504, 8.455, 11.242], [5.565, 9.953, 11.346], [3.041, 6.36, 12.332], [3.044, 10.104, 12.41], [3.023, 2.357, 12.359], [0.077, 2.382, 12.552], [0.155, 6.272, 12.67], [-0.022, 10.051, 12.769], [5.143, 4.286, 13.155], [5.155, 0.617, 13.314], [5.19, 8.091, 13.356], [2.137, 4.33, 13.908], [2.13, 8.148, 14.062], [2.137, 0.572, 14.022], [-0.278, 4.32, 14.568], [7.731, 0.601, 14.628], [7.732, 8.118, 14.666], [3.745, 6.19, 14.713], [3.75, 10.018, 14.786], [3.732, 2.492, 14.755], [1.284, 6.201, 15.512], [1.276, 2.481, 15.5], [1.261, 10.033, 15.548], [6.232, 2.482, 15.874], [6.244, 6.196, 15.877], [6.246, 10.038, 15.92], [3.601, 8.097, 16.653], [3.599, 0.591, 16.657], [3.598, 4.349, 16.66], [0.537, 8.112, 17.1], [0.53, 0.595, 17.093], [0.509, 4.337, 17.078], [2.083, 6.219, 17.91], [2.098, 10.026, 17.908], [2.085, 2.47, 17.908], [6.166, 8.114, 17.882], [6.162, 0.584, 17.89], [6.148, 4.341, 17.899], [7.711, 6.219, 18.699], [7.721, 10.029, 18.682], [7.711, 2.469, 18.711], [4.646, 6.234, 19.168], [4.66, 10.027, 19.152], [4.643, 2.459, 19.174], [2.011, 8.127, 19.858], [2.012, 0.573, 19.868], [2.004, 4.344, 19.88], [6.975, 8.131, 20.301], [6.971, 0.568, 20.312], [6.957, 4.345, 20.335], [0.494, 6.237, 21.123], [0.509, 10.027, 21.112], [0.496, 2.453, 21.137], [4.572, 8.138, 21.114], [4.57, 0.558, 21.128], [4.559, 4.344, 21.135], [6.12, 6.246, 21.926], [6.143, 10.024, 21.897], [6.122, 2.448, 21.942], [3.058, 6.251, 22.381], [3.064, 10.021, 22.391], [3.058, 2.443, 22.406]]}, "structure_relaxed_in_r2scan": {"lattice_angstrom": [[8.027, 0.0, 0.0], [0.0, 11.351, 0.0], [3.649, 2.931, 41.75]], "species": ["Zr", "Zr", "Zr", "V", "V", "V", "Si", "Si", "Si", "Si", "Si", "Si", "V", "V", "V", "Zr", "Zr", "Zr", "Zr", "Zr", "Zr", "Ge", "Ge", "Ge", "Ge", "Ge", "Ge", "Ge", "Ge", "Ge", "Zr", "Ge", "Zr", "Ge", "Ge", "Ge", "Ge", "Ge", "Ge", "Ge", "Ge", "Ge", "Ge", "Ge", "Ge", "Ge", "Ge", "Ge", "Ge", "Ge", "Ge", "Ge", "Ge", "Ge", "Ge", "Ge", "Ge", "Ge", "Ge", "Ge", "Ge", "Ge", "Ge", "Ge", "Ge", "Ge", "Ge", "Ge", "Ge", "Ge", "Ge", "Ge", "Ge", "Ge", "Ge", "Ge", "Ge", "Ge", "Ge", "Ge", "Ge", "Ge", "Ge", "Ge", "Ge", "Ge", "Ge", "Ge", "Ge", "Ge", "Ge", "Ge", "Ge", "Ge", "Ge", "Ge", "Ge", "Ge", "Ge", "Ge", "Ge", "Ge", "Ge", "Ge", "Ge", "Ge", "Ge", "Ge", "Ge", "Ge", "Ge", "Ge", "Ge", "Ge", "Ge", "Ge", "Ge", "Ge", "Ge", "Zr", "Ge", "Ge", "Ge", "Ge", "Ge", "Ge", "Zr", "Ge", "Ge", "Ge", "Ge", "Ge", "Ge", "Ge", "Zr", "Zr", "Zr", "Zr", "Zr", "Zr", "V", "V", "V", "Si", "Si", "Si", "Si", "Si", "Si", "V", "V", "V", "Zr", "Zr", "Zr", "Zr", "Zr", "Zr", "V", "V", "V", "Si", "Si", "Si", "Si", "Si", "Si", "V", "V", "V", "Zr", "Zr", "Zr", "Zr", "Zr", "Zr", "V", "V", "V", "Si", "Si", "Si", "Si", "Si", "Si", "V", "V", "V", "Zr", "Zr", "Zr"], "cartesian_positions_angstrom": [[4.798, 5.202, -18.648], [4.799, 1.431, -18.63], [4.795, 8.972, -18.628], [1.736, 1.445, -18.22], [1.71, 5.205, -18.248], [1.746, 8.963, -18.207], [7.337, 1.419, -17.486], [7.343, 5.196, -17.455], [7.353, 8.952, -17.439], [3.248, 7.045, -17.392], [3.26, 3.33, -17.391], [3.278, 10.925, -17.39], [0.867, 3.356, -16.634], [0.889, 10.844, -16.687], [0.843, 7.016, -16.505], [5.81, 3.324, -16.112], [5.836, 7.027, -16.102], [5.856, 10.889, -16.074], [3.159, 8.989, -15.538], [2.975, 5.145, -15.429], [3.058, 1.557, -15.364], [0.058, 1.457, -15.138], [8.003, 8.904, -15.006], [7.952, 5.032, -14.842], [5.556, 8.81, -14.077], [5.377, 5.231, -14.074], [1.69, 10.885, -14.122], [1.788, 7.099, -14.015], [5.73, 1.591, -13.953], [4.216, 10.997, -13.639], [7.42, 10.659, -12.891], [2.208, 2.632, -12.569], [3.988, 7.08, -12.581], [0.202, 4.171, -12.325], [4.121, 4.203, -12.083], [1.49, 8.745, -12.012], [6.171, 2.818, -11.861], [6.082, 8.788, -11.585], [3.811, 9.843, -11.55], [0.054, 11.281, -10.223], [1.962, 1.544, -10.21], [0.083, 5.517, -10.19], [1.932, 7.139, -10.091], [3.975, 5.649, -10.023], [6.085, 6.936, -10.004], [6.09, 1.351, -9.911], [3.937, 0.147, -9.808], [0.036, 9.986, -8.1], [1.976, 2.819, -8.083], [1.995, 8.498, -8.027], [6.063, 8.516, -8.044], [0.012, 4.268, -8.044], [3.987, 4.225, -8.001], [6.035, 2.86, -7.999], [4.008, 9.907, -7.971], [6.02, 7.095, -6.02], [6.02, 1.419, -6.02], [2.007, 7.095, -6.02], [2.007, 1.419, -6.02], [0.0, 0.0, -6.02], [0.0, 5.676, -6.02], [4.013, 0.0, -6.02], [4.013, 5.676, -6.02], [0.0, 9.932, -4.013], [0.0, 4.257, -4.013], [4.013, 9.932, -4.013], [4.013, 4.257, -4.013], [2.007, 2.838, -4.013], [2.007, 8.514, -4.013], [6.02, 2.838, -4.013], [6.02, 8.514, -4.013], [2.007, 1.419, -2.007], [2.007, 7.095, -2.007], [6.02, 1.419, -2.007], [6.02, 7.095, -2.007], [4.013, 5.676, -2.007], [4.013, 0.0, -2.007], [0.0, 5.676, -2.007], [0.0, 0.0, -2.007], [4.013, 4.257, 0.0], [4.013, 9.932, 0.0], [0.0, 4.257, 0.0], [0.0, 9.932, 0.0], [6.02, 8.514, 0.0], [6.02, 2.838, 0.0], [2.007, 8.514, 0.0], [2.007, 2.838, 0.0], [6.02, 7.095, 2.007], [6.02, 1.419, 2.007], [2.007, 7.095, 2.007], [2.007, 1.419, 2.007], [0.0, 0.0, 2.007], [0.0, 5.676, 2.007], [4.013, 0.0, 2.007], [4.013, 5.676, 2.007], [0.0, 9.932, 4.013], [0.0, 4.257, 4.013], [4.013, 9.932, 4.013], [4.013, 4.257, 4.013], [2.007, 2.838, 4.013], [2.007, 8.514, 4.013], [6.02, 2.838, 4.013], [6.02, 8.514, 4.013], [2.007, 1.419, 6.02], [2.007, 7.095, 6.02], [6.02, 1.419, 6.02], [6.02, 7.095, 6.02], [4.013, 5.676, 6.02], [4.013, 0.0, 6.02], [0.0, 5.676, 6.02], [0.0, 0.0, 6.02], [3.978, 9.946, 7.953], [4.103, 4.208, 8.003], [2.029, 2.834, 8.041], [1.895, 8.345, 8.147], [8.009, 9.936, 8.052], [0.006, 4.34, 8.112], [6.009, 8.447, 8.131], [6.092, 2.778, 8.075], [3.99, 8.054, 10.113], [0.54, 6.392, 9.664], [4.221, 11.54, 9.842], [2.001, 1.418, 10.122], [0.03, 11.213, 10.202], [4.581, 5.19, 10.236], [6.258, 1.656, 10.301], [2.1, 4.269, 10.657], [6.308, 6.97, 10.869], [7.05, 4.325, 10.923], [1.51, 8.457, 11.256], [5.462, 9.982, 11.402], [3.053, 6.37, 12.365], [3.034, 10.074, 12.476], [2.997, 2.366, 12.417], [0.07, 2.368, 12.556], [0.19, 6.258, 12.651], [-0.024, 10.074, 12.77], [5.109, 4.297, 13.152], [5.134, 0.616, 13.35], [5.188, 8.079, 13.346], [2.125, 4.352, 13.897], [2.131, 8.145, 14.086], [2.122, 0.553, 14.026], [-0.266, 4.32, 14.565], [7.742, 0.603, 14.643], [7.756, 8.115, 14.665], [3.731, 6.19, 14.737], [3.734, 10.01, 14.823], [3.716, 2.506, 14.769], [1.282, 6.19, 15.522], [1.276, 2.477, 15.494], [1.25, 10.042, 15.561], [6.235, 2.482, 15.878], [6.25, 6.19, 15.882], [6.25, 10.028, 15.914], [3.607, 8.092, 16.671], [3.617, 0.593, 16.667], [3.621, 4.351, 16.68], [0.546, 8.111, 17.095], [0.532, 0.599, 17.112], [0.513, 4.33, 17.081], [2.076, 6.218, 17.911], [2.09, 10.025, 17.909], [2.09, 2.467, 17.906], [6.185, 8.115, 17.883], [6.18, 0.582, 17.895], [6.168, 4.338, 17.906], [7.713, 6.218, 18.702], [7.722, 10.023, 18.688], [7.724, 2.472, 18.704], [4.65, 6.231, 19.16], [4.665, 10.027, 19.15], [4.648, 2.454, 19.173], [2.017, 8.127, 19.859], [2.018, 0.573, 19.866], [2.013, 4.338, 19.876], [6.973, 8.132, 20.304], [6.976, 0.572, 20.305], [6.966, 4.34, 20.33], [0.49, 6.24, 21.115], [0.498, 10.024, 21.106], [0.485, 2.454, 21.14], [4.572, 8.136, 21.108], [4.59, 0.557, 21.142], [4.571, 4.343, 21.142], [6.127, 6.247, 21.902], [6.149, 10.014, 21.888], [6.125, 2.454, 21.95], [3.054, 6.25, 22.358], [3.06, 10.017, 22.37], [3.059, 2.436, 22.389]]}}], "notes_on_the_results": {"notes": ["the chemical potentials given are in the middle of the range that the two crystals allow; the search could add or remove atoms at those, as if from a reservoir, and the interface energy includes what that gained; had the two crystals been their only source, with pure elements left over, the same cells would give about 2.2 J/m², or less if those elements reacted in turn", "in its cell the two crystals have mixed, so the interface isn't abrupt: the barrier there is that of the mixed layer found, and not of the contact's own crystal and face, and the interface energy includes the heat of that reaction, as far as this thin cell and short search let it go"]}, "run_times": ["structure search with the learned potential PET-MAD (191 atoms): 931 s on 16 vCPUs (AMD EPYC).", "r²SCAN relaxation in our DFT code (191 atoms): 251 s on 60 vCPUs (AMD EPYC).", "r²SCAN single point in our DFT code (191 atoms): 414 s on 60 vCPUs (AMD EPYC)."]}